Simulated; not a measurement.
{"formula": "RbCr2HfO8", "space_group": "C2/m", "property": "band gap", "method": {"name": "HSE06, without phonons or spin–orbit coupling", "program": "The DFT code, with its own PAW data", "known_error": "In our tests on 44 magnetic insulators of 3d metals, HSE06 missed the measured gap, mostly an edge of absorption, by 0.7 eV on average, and was usually too wide."}, "notes": ["HSE06 can hold up moments and open a false gap in a compound that is really a metal, as many with one d electron or a mixed valence are.", "The remaining notes are on the crystal's structure and ground state.", "r²SCAN+U can choose the wrong magnetic order, or give one to a crystal that really has none."], "caution": "The crystal's structure or ground state is in some doubt; see the notes after the results.", "values": {"band_gap_eV": 0.35, "gap_type": null, "least_direct_gap_eV": null, "sizes_of_the_largest_moments_within_atomic_spheres_μB": {"Cr": 0.74}}, "structure": {"cell": {"a": 9.253, "b": 5.638, "c": 8.086, "beta": 93.91}, "sites": [["Rb", "2a", 0, 0, 0], ["Cr", "4i", 0.3631, 0, 0.7154], ["Hf", "2c", 0, 0, 0.5], ["O", "4i", 0.2129, 0, 0.587], ["O", "4i", 0.3215, 0, 0.904], ["O", "8j", 0.0409, 0.2539, 0.3241]], "relaxed_in": "r²SCAN+U (U = 1 eV on Cr)", "starting_structure": "a calculated one from the Alexandria database"}, "ground_state": {"method": "r²SCAN+U", "program": "dft", "energy_above_hull_meV_per_atom": 67, "band_gap_eV": 0.0, "band_gap_with_spin_orbit_eV": 0.0, "magnetic_order": "ferromagnetic", "kind_of_order_is_decided_in_this_method": false}, "notes_on_the_results": {"notes": ["By itself the majority spin has a gap of 0.35 eV, and the minority spin one of 2.76.", "The band edges were sought over the whole zone, but the least direct gap wasn't.", "HSE06's state is the lowest that the DFT code found in a search among other orbitals, spin states and valences, in the ground state's cell and magnetic order.", "It lies 3.0 meV per atom below the state that HSE06 reaches without a search, which has no gap.", "Atoms of Cr whose moments are alike in size in r²SCAN+U, at about 0.44 μB, have from 0.13 to 0.74 μB in it.", "Its electrons have less symmetry than the structure, which wasn't relaxed in that state.", "A distortion would probably widen the gap.", "The search can miss a lower state, and doesn't try orders of the charges or orbitals that need a larger cell.", "The gap is from a k-mesh of 75 points, and changes by under 1% on one of 196.", "The remaining notes are on the crystal's structure and ground state.", "The magnetic order is undecided, since the lowest states are too close to rank with confidence.", "The ground state's Fermi level lies about 0.4 eV above a gap of about 2.1 eV, with 1 electron between them for every 12 atoms.", "The crystal comes out as a metal with its U, which suits insulators: a U favours moments, and an order of charges or orbitals that would open a gap can be missed."]}, "run_times": {"this_property": ["HSE06 single point (12 atoms, 75 k-points, spin-polarised): 94 s on 16 vCPUs (Intel Xeon).", "HSE06 search for a lower state of the electrons (12 atoms, 75 k-points, spin-polarised): 13 min on 16 vCPUs (Intel Xeon).", "HSE06 single point with a search for the band edges (12 atoms, 75 k-points, spin-polarised): 89 s on 16 vCPUs (Intel Xeon).", "HSE06 single point with a search for the band edges, on a denser k-mesh (12 atoms, 196 k-points, spin-polarised): 3.9 min on 16 vCPUs (Intel Xeon).", "Together these used 5.2 vCPU-hours."]}}